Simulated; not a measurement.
{"material": "amorphous Si₀.₉Lu₀.₁O₁.₉₅ on Si", "family": "amorphous insulators on silicon, germanium and other cubic channels", "design": {"channel": "Si", "host": "Si", "guest": "Lu", "share": 0.1, "nitrogen": 0}, "what": "one cell of amorphous Si₀.₉Lu₀.₁O₁.₉₅", "formula": "Lu4O76Si35", "method": "Quenched from the melt with the learned potential PET-MAD, which also gave the vibrations, and relaxed with its cell in r²SCAN (our DFT code). The gap with vibrations is from one snapshot, so its difference from the gap at rest is noisy. A gap is at Γ. It passes over one filled level for every 20 anions, and up to as many empty ones that are spread over fewer than ten atoms. The optical permittivity is from r²SCAN in VASP.", "check_against_measurements": {"summary": "This method failed its check, against internal photoemission from one group on 12 channels and photoemission from seven groups on silicon. Between channels, a change in the insulator's conduction edge over the channel's valence edge was 0.68 eV off (root mean square), where 0.5 was allowed and predicting no change gives 0.70. A change of insulator was 0.69 eV off for electrons, against 0.64, and 0.87 for holes, against 0.92. Without silica, both were about twice as far off as predicting no change. Against internal photoemission, the conduction edges of insulators other than silica lay 0.5 eV too low on silicon, on average, and 0.5 eV too high on germanium. Barriers for holes were 0.7 eV too high on average, and Al₂O₃'s and HfO₂'s on silicon 0.9 to 2.3 eV too high. Nine of the alloy channels weren't compared, SiGe among them. The channel's gap, which the barrier for electrons subtracts, is unchecked, as are the density, the permittivity and the bonds.", "properties": {}}, "caveats": ["By our own rule, a cell is partly crystallised if its cations' strongest Bragg peak is over half a perfect crystal's. Glassy ones have 0.15 to 0.4 of it, and some lie between.", "The hybrid's gaps of these glasses can miss those of real films by about 2 eV either way. Silica's is 9.9 eV against a measured 8.9 (Afanas'ev and Stesmans, 2000)."], "quench_ps": 13.8, "partly_crystallised": false, "density_g_cm3": 2.746, "optical_permittivity_zz": 2.182, "gap_ev": {"r2scan": 5.157, "hse06": 6.296, "dielectric_dependent_pbe0": 9.172, "dielectric_dependent_pbe0_with_vibrations": 8.688}, "cations": {"Lu": {"anions_around": 6.0, "median_bond_angstrom": 2.299}, "Si": {"anions_around": 4.0, "median_bond_angstrom": 1.622}}, "largest_force_left_ev_angstrom": 0.049, "structure_from_learned_potential": {"lattice_angstrom": [[11.985, 0.0, 0.0], [0.0, 11.985, 0.0], [0.0, 0.0, 11.985]], "sites_fractional": [["Si", 0.8014, 0.7211, 0.1118], ["Si", 0.7019, 0.9425, 0.0585], ["Si", 0.0229, 0.2964, 0.0436], ["Lu", 0.9683, 0.6195, 0.5766], ["Si", 0.9561, 0.9394, 0.7991], ["O", 0.3654, 0.0347, 0.2706], ["O", 0.93, 0.3585, 0.3497], ["O", 0.3084, 0.9874, 0.7826], ["Si", 0.9224, 0.528, 0.0446], ["O", 0.5321, 0.7789, 0.9371], ["O", 0.753, 0.3027, 0.4598], ["O", 0.9721, 0.458, 0.7063], ["Si", 0.6, 0.5065, 0.3287], ["O", 0.712, 0.7006, 0.4455], ["O", 0.5252, 0.9429, 0.7949], ["O", 0.2585, 0.9209, 0.1193], ["O", 0.3765, 0.1664, 0.4598], ["O", 0.442, 0.6943, 0.4914], ["O", 0.3244, 0.3103, 0.225], ["Lu", 0.9024, 0.0308, 0.515], ["O", 0.1476, 0.1284, 0.7922], ["Si", 0.807, 0.743, 0.7515], ["Lu", 0.5338, 0.1445, 0.0144], ["Si", 0.6429, 0.9664, 0.4168], ["O", 0.6902, 0.9361, 0.9214], ["O", 0.2994, 0.4927, 0.7381], ["Si", 0.2612, 0.5404, 0.6181], ["O", 0.3759, 0.092, 0.0506], ["O", 0.9307, 0.3951, 0.0649], ["Si", 0.2632, 0.8068, 0.0508], ["O", 0.0721, 0.7648, 0.615], ["Si", 0.681, 0.7315, 0.3162], ["Si", 0.7052, 0.1929, 0.5158], ["O", 0.8324, 0.6101, 0.7513], ["O", 0.7532, 0.1679, 0.9416], ["O", 0.5927, 0.636, 0.2802], ["O", 0.4108, 0.8423, 0.6467], ["Si", 0.8203, 0.4126, 0.4125], ["O", 0.0571, 0.9034, 0.4435], ["Si", 0.4112, 0.7229, 0.9512], ["O", 0.5061, 0.2069, 0.2909], ["Si", 0.8783, 0.4901, 0.8019], ["O", 0.9166, 0.0344, 0.8857], ["Si", 0.426, 0.5243, 0.7774], ["Si", 0.0698, 0.3915, 0.6397], ["O", 0.5353, 0.2071, 0.8347], ["O", 0.8332, 0.7592, 0.6165], ["O", 0.6032, 0.0137, 0.1083], ["O", 0.4797, 0.4081, 0.817], ["Si", 0.0193, 0.2731, 0.4077], ["Si", 0.1346, 0.8626, 0.5513], ["O", 0.6513, 0.8671, 0.3221], ["O", 0.2545, 0.8304, 0.491], ["O", 0.9737, 0.1492, 0.4212], ["O", 0.5113, 0.4286, 0.2654], ["O", 0.7961, 0.7143, 0.2472], ["Si", 0.7707, 0.8025, 0.5067], ["O", 0.0103, 0.5959, 0.1246], ["O", 0.7022, 0.8078, 0.0868], ["O", 0.8205, 0.0062, 0.0802], ["O", 0.8014, 0.5928, 0.0634], ["O", 0.9864, 0.6818, 0.4196], ["O", 0.3104, 0.2648, 0.8601], ["O", 0.0347, 0.3168, 0.5377], ["O", 0.6787, 0.7741, 0.7744], ["O", 0.0277, 0.8011, 0.2472], ["O", 0.4954, 0.5698, 0.6682], ["O", 0.4508, 0.0567, 0.6318], ["Si", 0.4292, 0.2837, 0.7959], ["Si", 0.4481, 0.1767, 0.5738], ["Si", 0.1776, 0.2535, 0.8304], ["O", 0.1167, 0.3193, 0.1362], ["O", 0.2761, 0.6726, 0.6313], ["O", 0.7703, 0.1621, 0.6301], ["O", 0.3068, 0.8073, 0.919], ["O", 0.9531, 0.1809, 0.0474], ["O", 0.0921, 0.2978, 0.9252], ["Si", 0.4678, 0.5664, 0.5336], ["Si", 0.4393, 0.1077, 0.353], ["Si", 0.3473, 0.7632, 0.5602], ["Si", 0.0284, 0.7322, 0.1294], ["O", 0.5752, 0.2126, 0.5441], ["O", 0.1331, 0.5054, 0.5891], ["O", 0.9461, 0.5334, 0.9107], ["O", 0.9164, 0.7776, 0.0679], ["O", 0.8625, 0.8638, 0.4221], ["O", 0.0901, 0.9225, 0.8216], ["O", 0.7287, 0.4653, 0.3238], ["O", 0.4021, 0.2666, 0.6629], ["O", 0.4184, 0.6094, 0.8799], ["O", 0.1993, 0.1288, 0.1825], ["O", 0.5626, 0.5097, 0.4604], ["Si", 0.9867, 0.8049, 0.3756], ["Si", 0.6063, 0.8557, 0.8559], ["Lu", 0.7143, 0.2377, 0.7899], ["Si", 0.1772, 0.0021, 0.7558], ["O", 0.1518, 0.3284, 0.7212], ["O", 0.5212, 0.0164, 0.412], ["O", 0.1619, 0.9762, 0.6228], ["O", 0.9313, 0.9795, 0.6745], ["O", 0.1397, 0.2762, 0.345], ["O", 0.366, 0.7166, 0.0815], ["O", 0.1407, 0.7537, 0.0616], ["Si", 0.3024, 0.0457, 0.15], ["Si", 0.1985, 0.2582, 0.224], ["O", 0.6833, 0.9024, 0.5329], ["O", 0.8924, 0.8186, 0.8207], ["Si", 0.8609, 0.0996, 0.9898], ["O", 0.8598, 0.4985, 0.5054], ["Si", 0.4197, 0.9573, 0.7142], ["Si", 0.4618, 0.3127, 0.2136], ["O", 0.7262, 0.079, 0.4311], ["O", 0.5101, 0.2945, 0.0919], ["O", 0.7894, 0.3926, 0.8101], ["O", 0.3487, 0.4988, 0.5231]]}, "structure_after_r2scan": {"lattice_angstrom": [[11.948, 0.073, 0.187], [0.073, 12.006, -0.604], [0.187, -0.604, 12.254]], "sites_fractional": [["Si", 0.8023, 0.7331, 0.103], ["Si", 0.7072, 0.9582, 0.0611], ["Si", 0.0188, 0.307, 0.0458], ["Lu", 0.9698, 0.6139, 0.5701], ["Si", 0.9565, 0.95, 0.7891], ["O", 0.3529, 0.0437, 0.2673], ["O", 0.9276, 0.3343, 0.3578], ["O", 0.3114, 0.9938, 0.7882], ["Si", 0.9171, 0.5323, 0.0315], ["O", 0.5217, 0.8038, 0.9313], ["O", 0.7441, 0.2989, 0.4668], ["O", 0.9648, 0.4577, 0.6945], ["Si", 0.6071, 0.4935, 0.3303], ["O", 0.7214, 0.6987, 0.4374], ["O", 0.5292, 0.9552, 0.7877], ["O", 0.2429, 0.925, 0.1188], ["O", 0.3728, 0.1615, 0.4689], ["O", 0.4491, 0.6755, 0.5016], ["O", 0.3153, 0.323, 0.2259], ["Lu", 0.9002, 0.0355, 0.5209], ["O", 0.1516, 0.1386, 0.7853], ["Si", 0.8066, 0.7519, 0.7484], ["Lu", 0.5431, 0.1325, 0.0113], ["Si", 0.6378, 0.9629, 0.4168], ["O", 0.6707, 0.9608, 0.931], ["O", 0.3082, 0.4939, 0.742], ["Si", 0.2692, 0.5333, 0.6266], ["O", 0.3927, 0.0614, 0.048], ["O", 0.9212, 0.4038, 0.0569], ["Si", 0.2583, 0.8056, 0.0516], ["O", 0.0716, 0.76, 0.6145], ["Si", 0.6827, 0.7214, 0.3153], ["Si", 0.7023, 0.1915, 0.5201], ["O", 0.8371, 0.6207, 0.7529], ["O", 0.7467, 0.1853, 0.9465], ["O", 0.601, 0.6183, 0.2849], ["O", 0.4114, 0.8361, 0.6521], ["Si", 0.8161, 0.399, 0.4147], ["O", 0.0656, 0.89, 0.4524], ["Si", 0.4121, 0.7315, 0.9469], ["O", 0.4892, 0.2136, 0.2982], ["Si", 0.875, 0.4983, 0.7943], ["O", 0.9057, 0.0564, 0.866], ["Si", 0.4368, 0.5204, 0.7762], ["Si", 0.0742, 0.3896, 0.6415], ["O", 0.5317, 0.2064, 0.8393], ["O", 0.8238, 0.7587, 0.6146], ["O", 0.6177, 0.0351, 0.1292], ["O", 0.4871, 0.4053, 0.8131], ["Si", 0.0226, 0.2585, 0.4092], ["Si", 0.1385, 0.8516, 0.555], ["O", 0.6438, 0.8543, 0.3255], ["O", 0.2591, 0.8053, 0.4963], ["O", 0.9814, 0.1351, 0.4231], ["O", 0.5099, 0.4249, 0.269], ["O", 0.7897, 0.7173, 0.2324], ["Si", 0.7686, 0.8043, 0.5086], ["O", 0.0026, 0.5964, 0.1166], ["O", 0.7113, 0.8241, 0.0745], ["O", 0.8285, 0.0179, 0.0613], ["O", 0.7985, 0.6052, 0.0432], ["O", 0.9834, 0.6736, 0.419], ["O", 0.3068, 0.2809, 0.8674], ["O", 0.0465, 0.3099, 0.5362], ["O", 0.6786, 0.7844, 0.7792], ["O", 0.0257, 0.7924, 0.2565], ["O", 0.5071, 0.5575, 0.6694], ["O", 0.448, 0.0439, 0.6229], ["Si", 0.4282, 0.2827, 0.803], ["Si", 0.4441, 0.1654, 0.5786], ["Si", 0.1766, 0.2654, 0.8316], ["O", 0.1048, 0.3285, 0.144], ["O", 0.2805, 0.6665, 0.641], ["O", 0.7724, 0.1675, 0.6278], ["O", 0.2962, 0.7979, 0.9195], ["O", 0.9515, 0.1914, 0.0427], ["O", 0.092, 0.3082, 0.9316], ["Si", 0.477, 0.5517, 0.539], ["Si", 0.4329, 0.1102, 0.352], ["Si", 0.3499, 0.7491, 0.568], ["Si", 0.0281, 0.7299, 0.1332], ["O", 0.5718, 0.2052, 0.556], ["O", 0.1412, 0.4987, 0.5986], ["O", 0.9488, 0.5298, 0.9012], ["O", 0.9234, 0.7848, 0.0752], ["O", 0.8653, 0.8616, 0.4317], ["O", 0.0884, 0.938, 0.8192], ["O", 0.7337, 0.4422, 0.321], ["O", 0.394, 0.2532, 0.6756], ["O", 0.4369, 0.6126, 0.8792], ["O", 0.2062, 0.14, 0.1551], ["O", 0.576, 0.4983, 0.4616], ["Si", 0.9895, 0.7955, 0.3838], ["Si", 0.5994, 0.8727, 0.8556], ["Lu", 0.7104, 0.2469, 0.7963], ["Si", 0.1815, 0.0078, 0.7568], ["O", 0.1456, 0.3362, 0.7302], ["O", 0.5215, 0.0213, 0.3969], ["O", 0.1737, 0.967, 0.6272], ["O", 0.9374, 0.9759, 0.6661], ["O", 0.138, 0.265, 0.3382], ["O", 0.3722, 0.732, 0.0765], ["O", 0.1447, 0.7408, 0.07], ["Si", 0.3042, 0.0443, 0.1433], ["Si", 0.1931, 0.2652, 0.2159], ["O", 0.6741, 0.9042, 0.53], ["O", 0.8915, 0.8343, 0.8134], ["Si", 0.8566, 0.1155, 0.9821], ["O", 0.8543, 0.4953, 0.503], ["Si", 0.4215, 0.9591, 0.7127], ["Si", 0.4526, 0.3101, 0.2187], ["O", 0.7254, 0.0719, 0.4348], ["O", 0.5008, 0.2806, 0.0974], ["O", 0.7818, 0.4059, 0.8045], ["O", 0.3585, 0.4834, 0.5306]]}, "run_times": ["r²SCAN and HSE06 on the channel's crystal in our DFT code (8 atoms): 26 s on 16 vCPUs (Intel Xeon).", "melt, quench and vibrations of the glass with PET-MAD, 6 runs (115 atoms): 2,272 to 2,447 s each on 4 vCPUs (AMD EPYC).", "r²SCAN relaxation of the glass in our DFT code, 6 runs (115 atoms): 280 to 426 s each on 16 vCPUs (AMD EPYC, Intel Xeon).", "levels of the glass in our DFT code, once with HSE06 and twice with dielectric-dependent PBE0, 6 runs (115 atoms): 407 to 612 s each on 16 vCPUs (AMD EPYC, Intel Xeon).", "melt and quench of the insulator on the channel with PET-MAD, 10 runs (228 atoms): 899 to 1,506 s each on 16 vCPUs (AMD EPYC, Intel Xeon).", "r²SCAN relaxation of the stack in our DFT code, 10 runs (228 atoms): 119 to 189 s each on 16 vCPUs (AMD EPYC, Intel Xeon)."]}